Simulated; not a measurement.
{"material": "amorphous La₀.₉Ti₀.₁O₁.₅₅ on GaN", "family": "amorphous insulators on GaN and silicon carbide", "design": {"channel": "GaN", "host": "La", "guest": "Ti", "share": 0.1, "nitrogen": 0}, "what": "one cell of amorphous La₀.₉Ti₀.₁O₁.₅₅", "formula": "La32Ti4O56", "method": "Quenched from the melt with the learned potential PET-MAD, which also gave the vibrations, and relaxed with its cell in r²SCAN (our DFT code). The gap with vibrations is from one snapshot, so its difference from the gap at rest is noisy. A gap is at Γ. It passes over one filled level for every 20 anions, and up to as many empty ones that are spread over fewer than ten atoms. The optical permittivity is from r²SCAN in VASP.", "check_against_measurements": {"summary": "Barriers for holes were compared with 18 photoemission values from three groups, mostly of simple oxides on GaN. A change of insulator within one group's values was 0.63 eV off, against 1.03 eV for predicting no change, but among the metal oxides alone it was hardly better than predicting no change. Barriers for electrons failed the same check (1.6 eV off, no better than no change), and oxynitrides, the interface's own dipole and the other properties are unchecked.", "properties": {"barrier for holes": {"bar": "missed, with an error in a change of 0.63 eV, where 0.5 was allowed and predicting no change gives 1.03", "least_change_taken_as_resolved": "0.65 eV"}}, "failed": {"barrier for electrons": "an error in a change of 1.63 eV, against a bar of 0.50 and 1.60 for predicting no change"}}, "known_limit": "Against 12 measured cases on GaN and SiC, ten of this method's conduction edges were within about 0.8 eV, as often high as low. MgO's was about 3 eV too low, and that of an oxide of Al and Ti 1.5 eV too high. So a change in the barrier for electrons between insulators was no better than predicting none.", "caveats": ["By our own rule, a cell is partly crystallised if its cations' strongest Bragg peak is over half a perfect crystal's. Glassy ones have 0.15 to 0.4 of it, and some lie between.", "The hybrid's gaps of these glasses can miss those of real films by about 2 eV either way. Silica's is 9.9 eV against a measured 8.9 (Afanas'ev and Stesmans, 2000), and MgO's barriers on GaN are 2.3 eV for holes and 0.1 for electrons, against a measured 1.2 and 2.8 (Supardan and colleagues, 2019)."], "quench_ps": 13.8, "partly_crystallised": false, "density_g_cm3": 5.855, "optical_permittivity_zz": 4.187, "gap_ev": {"r2scan": 3.55, "hse06": 4.595, "dielectric_dependent_pbe0": 5.246, "dielectric_dependent_pbe0_with_vibrations": 5.286}, "cations": {"La": {"anions_around": 6.531, "median_bond_angstrom": 2.46}, "Ti": {"anions_around": 4.5, "median_bond_angstrom": 1.849}}, "largest_force_left_ev_angstrom": 0.052, "structure_from_learned_potential": {"lattice_angstrom": [[11.648, 0.0, 0.0], [0.0, 11.648, 0.0], [0.0, 0.0, 11.648]], "sites_fractional": [["La", 0.3237, 0.8312, 0.4005], ["Ti", 0.8588, 0.555, 0.8089], ["La", 0.3603, 0.3815, 0.7772], ["La", 0.0735, 0.9443, 0.1484], ["O", 0.4745, 0.2973, 0.6059], ["La", 0.1298, 0.6307, 0.2719], ["La", 0.8525, 0.5151, 0.391], ["La", 0.629, 0.445, 0.6187], ["O", 0.1886, 0.9471, 0.9736], ["La", 0.3798, 0.4807, 0.4246], ["O", 0.355, 0.1763, 0.8334], ["O", 0.6779, 0.8466, 0.9145], ["La", 0.3425, 0.6701, 0.6996], ["Ti", 0.2165, 0.8816, 0.8315], ["O", 0.3467, 0.643, 0.3161], ["O", 0.4971, 0.5311, 0.7384], ["O", 0.4772, 0.6683, 0.0707], ["La", 0.6318, 0.3351, 0.2631], ["O", 0.8494, 0.2482, 0.1818], ["O", 0.5718, 0.5622, 0.4698], ["La", 0.5768, 0.6517, 0.8857], ["O", 0.7538, 0.0292, 0.7338], ["La", 0.0884, 0.0805, 0.4801], ["O", 0.7241, 0.7702, 0.1821], ["O", 0.6146, 0.1824, 0.3977], ["Ti", 0.8436, 0.9655, 0.605], ["Ti", 0.8916, 0.1471, 0.0688], ["O", 0.8806, 0.4094, 0.8588], ["La", 0.113, 0.5402, 0.8946], ["La", 0.5558, 0.9937, 0.3816], ["O", 0.0335, 0.5894, 0.4556], ["La", 0.5664, 0.6642, 0.2701], ["O", 0.2778, 0.2946, 0.1162], ["La", 0.3393, 0.1309, 0.6184], ["O", 0.159, 0.353, 0.8463], ["O", 0.0458, 0.1636, 0.0607], ["La", 0.6575, 0.9461, 0.099], ["La", 0.8401, 0.1733, 0.3676], ["O", 0.1416, 0.7509, 0.7853], ["La", 0.6619, 0.7416, 0.5702], ["O", 0.5303, 0.7706, 0.7183], ["O", 0.8732, 0.9872, 0.067], ["O", 0.9189, 0.6657, 0.9105], ["O", 0.9738, 0.913, 0.5175], ["O", 0.6007, 0.2235, 0.1014], ["O", 0.2221, 0.8368, 0.2217], ["O", 0.3602, 0.8271, 0.8562], ["O", 0.7293, 0.9442, 0.5046], ["O", 0.9889, 0.0308, 0.3059], ["O", 0.7183, 0.5217, 0.2368], ["La", 0.4215, 0.1874, 0.0311], ["La", 0.3622, 0.4871, 0.084], ["O", 0.9856, 0.0517, 0.815], ["La", 0.8535, 0.8588, 0.3279], ["O", 0.8525, 0.8233, 0.6839], ["O", 0.1538, 0.2219, 0.6177], ["O", 0.511, 0.0288, 0.6119], ["O", 0.9827, 0.7674, 0.196], ["O", 0.2731, 0.4891, 0.6081], ["O", 0.1986, 0.4364, 0.3547], ["O", 0.2846, 0.0309, 0.4497], ["La", 0.6447, 0.1694, 0.5969], ["O", 0.7262, 0.0073, 0.2774], ["O", 0.7343, 0.5917, 0.7176], ["O", 0.7205, 0.5437, 0.958], ["O", 0.9684, 0.5064, 0.226], ["O", 0.0254, 0.267, 0.3933], ["O", 0.2229, 0.9954, 0.7297], ["O", 0.6946, 0.2893, 0.7503], ["O", 0.1666, 0.531, 0.096], ["O", 0.3042, 0.5601, 0.8749], ["La", 0.1044, 0.4065, 0.5386], ["La", 0.5365, 0.9477, 0.8019], ["O", 0.8824, 0.1243, 0.5691], ["O", 0.4774, 0.446, 0.2487], ["O", 0.8019, 0.7005, 0.434], ["La", 0.8697, 0.8914, 0.87], ["O", 0.8118, 0.1865, 0.9441], ["La", 0.886, 0.2139, 0.7606], ["La", 0.0321, 0.728, 0.6008], ["La", 0.8444, 0.6237, 0.1058], ["La", 0.3668, 0.8386, 0.074], ["O", 0.4844, 0.9916, 0.9944], ["O", 0.4912, 0.8941, 0.2186], ["O", 0.2298, 0.7493, 0.5475], ["O", 0.7617, 0.3515, 0.4682], ["La", 0.1544, 0.1557, 0.8711], ["O", 0.4754, 0.373, 0.9519], ["O", 0.5264, 0.8014, 0.4351], ["La", 0.097, 0.3367, 0.2058], ["La", 0.6824, 0.346, 0.9475], ["O", 0.984, 0.552, 0.7074]]}, "structure_after_r2scan": {"lattice_angstrom": [[11.9, 0.009, 0.002], [0.009, 11.339, -0.259], [0.002, -0.259, 11.634]], "sites_fractional": [["La", 0.3311, 0.8161, 0.4058], ["Ti", 0.8476, 0.5771, 0.813], ["La", 0.3791, 0.3715, 0.7799], ["La", 0.0535, 0.9313, 0.1427], ["O", 0.4904, 0.2822, 0.6273], ["La", 0.1185, 0.6349, 0.2754], ["La", 0.8423, 0.5221, 0.3784], ["La", 0.6355, 0.4527, 0.6069], ["O", 0.1845, 0.9338, 0.9871], ["La", 0.373, 0.4587, 0.4021], ["O", 0.3727, 0.1674, 0.8436], ["O", 0.6527, 0.8762, 0.8998], ["La", 0.333, 0.6544, 0.6937], ["Ti", 0.2162, 0.8621, 0.8462], ["O", 0.361, 0.6272, 0.2913], ["O", 0.4965, 0.5283, 0.7304], ["O", 0.4743, 0.6682, 0.0671], ["La", 0.6262, 0.3313, 0.2681], ["O", 0.8466, 0.2556, 0.1991], ["O", 0.5668, 0.4968, 0.4184], ["La", 0.5651, 0.6637, 0.8808], ["O", 0.793, 0.0579, 0.7298], ["La", 0.1081, 0.074, 0.4498], ["O", 0.7214, 0.7707, 0.1726], ["O", 0.6264, 0.1945, 0.4216], ["Ti", 0.88, 0.9846, 0.6023], ["Ti", 0.8821, 0.1515, 0.0804], ["O", 0.9002, 0.4538, 0.9072], ["La", 0.0996, 0.5216, 0.8884], ["La", 0.551, 0.0049, 0.395], ["O", 0.0137, 0.5919, 0.4533], ["La", 0.5781, 0.6712, 0.2749], ["O", 0.2424, 0.2908, 0.0603], ["La", 0.3502, 0.1233, 0.6206], ["O", 0.1076, 0.3193, 0.8186], ["O", 0.0355, 0.1502, 0.0808], ["La", 0.642, 0.9555, 0.1017], ["La", 0.8423, 0.1764, 0.3843], ["O", 0.1453, 0.7305, 0.7843], ["La", 0.6637, 0.7879, 0.5961], ["O", 0.5039, 0.7726, 0.7114], ["O", 0.8545, 0.9898, 0.07], ["O", 0.9009, 0.7027, 0.9002], ["O", 0.0002, 0.9113, 0.5176], ["O", 0.6176, 0.2036, 0.0951], ["O", 0.2063, 0.8442, 0.2409], ["O", 0.3507, 0.7989, 0.8834], ["O", 0.7592, 0.9755, 0.5062], ["O", 0.9744, 0.0209, 0.3038], ["O", 0.7093, 0.5099, 0.2055], ["La", 0.4284, 0.2064, 0.0502], ["La", 0.3526, 0.5002, 0.0821], ["O", 0.0078, 0.0598, 0.8266], ["La", 0.8369, 0.86, 0.3261], ["O", 0.8641, 0.8389, 0.677], ["O", 0.191, 0.2183, 0.568], ["O", 0.5305, 0.0183, 0.6263], ["O", 0.9687, 0.7587, 0.2006], ["O", 0.279, 0.4727, 0.5945], ["O", 0.1877, 0.4418, 0.3415], ["O", 0.3254, 0.0219, 0.4456], ["La", 0.659, 0.1669, 0.6254], ["O", 0.7135, 0.0114, 0.2815], ["O", 0.729, 0.6147, 0.7072], ["O", 0.7151, 0.5612, 0.935], ["O", 0.9639, 0.5037, 0.217], ["O", 0.0378, 0.2577, 0.3783], ["O", 0.2639, 0.9682, 0.748], ["O", 0.7214, 0.3243, 0.7528], ["O", 0.1627, 0.552, 0.0898], ["O", 0.2927, 0.5331, 0.8713], ["La", 0.105, 0.3973, 0.526], ["La", 0.4791, 0.9547, 0.8192], ["O", 0.9344, 0.1388, 0.5708], ["O", 0.4399, 0.3605, 0.2238], ["O", 0.7531, 0.7021, 0.4257], ["La", 0.852, 0.9219, 0.866], ["O", 0.8318, 0.2045, 0.948], ["La", 0.9236, 0.2404, 0.7707], ["La", 0.032, 0.7259, 0.6083], ["La", 0.8438, 0.6198, 0.0922], ["La", 0.3564, 0.8351, 0.0969], ["O", 0.4556, 0.996, 0.0211], ["O", 0.4907, 0.8865, 0.2339], ["O", 0.2271, 0.7281, 0.5376], ["O", 0.7927, 0.364, 0.4792], ["La", 0.1685, 0.1511, 0.909], ["O", 0.4886, 0.3811, 0.9565], ["O", 0.5293, 0.8004, 0.4475], ["La", 0.0819, 0.3363, 0.1961], ["La", 0.6914, 0.3572, 0.953], ["O", 0.9703, 0.5484, 0.7126]]}, "run_times": ["r²SCAN and HSE06 on the channel's crystal in our DFT code (4 atoms): 11 s on 16 vCPUs (Intel Xeon).", "melt, quench and vibrations of the glass with PET-MAD, 6 runs (92 atoms): 1,781 to 1,910 s each on 4 vCPUs (AMD EPYC).", "r²SCAN relaxation of the glass in our DFT code, 6 runs (92 atoms): 167 to 620 s each on 16 vCPUs (AMD EPYC).", "levels of the glass in our DFT code, once with HSE06 and twice with dielectric-dependent PBE0, 6 runs (92 atoms): 241 to 458 s each on 16 vCPUs (AMD EPYC, Intel Xeon).", "melt and quench of the insulator on the channel with PET-MAD, 10 runs (274 atoms): 964 to 1,993 s each on 16 vCPUs (AMD EPYC).", "r²SCAN relaxation of the stack in our DFT code, 10 runs (364 atoms): 532 to 1,155 s each on 16 vCPUs (AMD EPYC, Intel Xeon)."]}